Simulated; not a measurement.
{"formula": "AgZnSb", "space_group": "Aem2", "property": "orbital make-up of the electronic states", "method": {"name": "r²SCAN, with Löwdin's projections of the states", "program": "our DFT code", "known_error": "In our tests on 61 crystals, our DFT code and VASP agreed within 0.05 eV on a centre and 1 point on a share nine times in ten, but another choice of orbitals often changes a share by 10 to 60% of itself, and typically moves a centre by 0.1 eV, or by 0.3 for an early metal's d and 0.7 for a metal's p."}, "notes": ["Our DFT code projects the states on free atoms' orbitals, made orthogonal by Löwdin's method, and our own script averages over energy, so counts and shares are approximate.", "A shell's centre is the mean energy of the middle 80% of its filled states, over all its element's atoms, and its marks are the means around their 10% and 90% points. Its count includes its share of the bonds, so a formally empty shell has one too.", "In our tests against measurement (in arXiv:1505.05245 and arXiv:2007.11150), r²SCAN put the d states of Zn and Cd 1.6 to 3.2 eV too high.", "Energies are from the Fermi level, and states are counted down to −12 eV, or −17 for Zn 3d, Sb 5s and Sb 5p. A shell may have gaps between its marks, so its centre is a mean and needn't be a level. Weight in a distant band can pull a mark far out, and the centre too.", "Densities of states are of both spins, and are converged to about 5%, except beside narrow peaks and in dips. Those at the Fermi level are averaged over about 0.1 eV, so beside a steep edge they take in its tail.", "These states are calculated without spin–orbit coupling, which would split Sb 5p."], "caution": "Some of these results are doubtful; see the notes after them.", "structure": {"cell": {"a": 7.609, "b": 4.824, "c": 7.571}, "sites": [["Ag", "4c", 0.0912, 0.25, 0], ["Zn", "4c", 0.4046, 0.25, 0.1539], ["Sb", "4c", 0.2847, 0.25, 0.478]], "relaxed_in": "r²SCAN", "starting_structure": "a calculated one from the Alexandria database"}, "values": {"filled_shells": {"Ag 4d": {"electrons_per_atom": 9.9, "centre_eV": -5.17, "lower_mark_eV": -6.2, "upper_mark_eV": -4.2}, "Zn 3d": {"electrons_per_atom": 10.0, "centre_eV": -7.94, "lower_mark_eV": -8.1, "upper_mark_eV": -7.6}, "Sb 5s": {"electrons_per_atom": 1.8, "centre_eV": -9.91, "lower_mark_eV": -11.1, "upper_mark_eV": -4.6}, "Sb 5p": {"electrons_per_atom": 4.3, "centre_eV": -3.22, "lower_mark_eV": -6.6, "upper_mark_eV": -1.2}}, "states_at_the_fermi_level_per_eV_per_atom": 0.055, "mean_states_per_eV_per_atom_in_ranges_from_the_fermi_level": {"−1.5 to 0 eV": 0.22, "−0.3 to 0 eV": 0.06, "0 to 0.3 eV": 0.054, "0 to 1.5 eV": 0.29}, "shares_at_the_fermi_level_percent": {"Sb 5p": 47, "Ag 4d": 7, "Sb 5s": 5, "Zn 3d": 1, "the rest": 40}, "states_at_the_fermi_level_per_eV_per_atom_of_its_element": {"Ag 4d": 0.011, "Zn 3d": 0.001, "Sb 5s": 0.008, "Sb 5p": 0.077}}, "ground_state": {"method": "r²SCAN", "program": "our DFT code", "energy_above_hull_meV_per_atom": 76, "magnetic_order": "none"}, "notes_on_the_results": {"notes": ["Within 1.5 eV of the Fermi level the density of states, per eV and atom and averaged over about 0.1 eV, is highest (0.55) at the lower end of that range. Within 1.5 eV of the Fermi level it is lowest (0.050) at +0.10 eV.", "The rest of the states lies in shells that aren't named, such as most elements' outer s, or in no orbital, as between the atoms. At the Fermi level it is so large that the named shells are a poor description. Most metals' empty p shells aren't projected on, so their neighbours' counts and shares take in part of that weight."]}, "run_times": {"this_property": ["Our DFT code, r²SCAN single point with density of states (6 atoms, 405 k-points, 2,304-point k-mesh for the density of states): 25 s on 16 vCPUs (AMD EPYC)."]}}